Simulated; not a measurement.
{"formula": "LaInO3", "space_group": "Imma", "property": "spin–orbit splittings at the band edges", "method": {"name": "r²SCAN with spin–orbit coupling", "program": "dft", "known_error": "In our tests on 11 semiconductors with no atom heavier than tellurium, r²SCAN's split-off energies were typically 5% under the measured ones (in Carrier and Wei, arXiv:cond-mat/0403409), while its gaps are usually too narrow, and its spin splittings have had only one test against measurement (Sakano et al., arXiv:1205.3005)."}, "notes": ["The bands, and so the gap, were made self-consistent with spin–orbit coupling, with no atom moved.", "The crystal has an inversion, which with time reversal keeps every level twofold, so no band's spins are split.", "Coordinates of k are in the reciprocal axes of the conventional cell.", "The remaining notes are on the crystal's structure and ground state.", "The gap in r²SCAN is typically 20 to 30% too narrow, by our tests."], "values": {"r²SCAN_gap_without_the_coupling_eV": 3.38, "r²SCAN_gap_with_the_coupling_eV": 3.38, "valence_top_at": "zone-boundary point k = (0, 1, 0)", "conduction_bottom_at": "Γ", "valence_spin_splitting_meV": 0, "valence_spin_splitting_coefficient_α_eV_Å": 0, "conduction_spin_splitting_meV": 0, "conduction_spin_splitting_coefficient_α_eV_Å": 0}, "structure": {"cell": {"a": 5.817, "b": 8.357, "c": 5.814}, "sites": [["La", "4e", 0, 0.25, 0.4788], ["In", "4a", 0, 0, 0], ["O", "4e", 0, 0.25, 0.8807], ["O", "8g", 0.25, 0.0697, 0.25]], "relaxed_in": "r²SCAN", "starting_structure": "a calculated one from the Alexandria database"}, "ground_state": {"method": "r²SCAN", "program": "dft", "energy_above_hull_meV_per_atom": 31, "magnetic_order": "none"}, "notes_on_the_results": {"notes": ["Without the coupling, neither edge is a threefold level that lies clear of the other bands, so no split-off energy is given.", "The remaining notes are on the crystal's structure and ground state.", "The crystal lies 31 meV per atom above another structure of this formula, a measured one (COD 2013696) in space group Pnma."]}, "run_times": {"this_property": ["r²SCAN+SOC single point with band energies (10 atoms, 72 k-points, with a search for the band edges over many further k-points): 10 s on 16 vCPUs (AMD EPYC)."]}}